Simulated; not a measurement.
{"formula": "Nb5Ge3", "space_group": "I4/mcm", "property": "relaxed structure and ground state", "method": {"name": "optB86b-vdW", "program": "VASP 6.6.1", "in_general": "The crystal is relaxed with density functional theory in VASP, a plane-wave PAW code, using optB86b-vdW, a nonlocal van der Waals functional, with spin. DFT starts from a learned potential's guess (PET-MAD or PET-OMat) where that lies near the starting structure, and from the starting structure too where the guess goes far. A few collinear magnetic orders are tried wherever a moment survives, and the relaxation keeps the starting symmetry unless such an order lowers it. All this is at 0 K, for perfectly ordered crystals, without zero-point energy, spin–orbit coupling or a Hubbard U. VASP gives the energies, forces and stresses, and our own optimiser moves the atoms and the cell, with the stress corrected for the finite cutoff."}, "structure": {"cell": {"a": 10.167, "c": 5.129}, "sites": [["Nb", "4b", 0, 0.5, 0.25], ["Nb", "16k", 0.0759, 0.2226, 0], ["Ge", "4a", 0, 0, 0.25], ["Ge", "8h", 0.1655, 0.6655, 0]], "relaxed_in": "optB86b-vdW", "starting_structure": "a calculated one from the Materials Project", "before_relaxation": {"space_group": "I4/mcm", "cell": {"a": 10.213, "c": 5.162}, "sites": [["Nb", "4b", 0, 0.5, 0.25], ["Nb", "16k", 0.0757, 0.2223, 0], ["Ge", "4a", 0, 0, 0.25], ["Ge", "8h", 0.1652, 0.6652, 0]]}}, "values": {"volume_Å3_per_atom": 16.57, "density_g_per_cm3": 8.55, "formation_energy_eV_per_atom": -0.506, "band_gap_eV": 0.0, "magnetic_order": "none"}, "notes_on_the_results": {"notes": ["Relaxed Nb₅Ge₃: space group I4/mcm, 16 atoms in the primitive cell, 16.57 Å³ per atom, 8.55 g/cm³", "Neighbours: Nb1 has 10 Nb (2 at 2.56 and 8 at 3.19 Å) and 4 Ge at 2.70 Å. Nb2 has 6 Ge (1 at 2.69, 3 at 2.71 and 2 at 2.95 Å) and 9 Nb at 2.90 to 3.38 Å. Ge1 has 2 Ge at 2.56 Å and 8 Nb at 2.71 Å. Ge2 has 10 Nb at 2.69 to 2.95 Å.", "Formation energy: −0.506 eV per atom, from bcc Nb (space group Im-3m) and Ge (space group Fd-3m).", "Magnetism: no moments. No lower state came from starting with parallel spins.", "Band gap (optB86b-vdW): none, so it is a metal. The density of states at the Fermi level, averaged over about 0.1 eV, is 0.50 per eV per atom."]}, "run_times": {"this_calculation": ["VASP, optB86b-vdW single point, 4 runs (16 atoms): from 51 s (24 k-points, spin-polarised, light settings) to 2.2 min (96 k-points, spin-polarised, light settings) on 32 vCPUs, summing to 6.3 min.", "The learned potential PET-OMat, finite-difference Hessian to precondition DFT's relaxation, 2 runs (16 atoms): 9 to 12 s each on 4 vCPUs (AMD EPYC).", "VASP, optB86b-vdW relaxation, 2 runs (16 atoms): 8.1 min (81 k-points, 5 steps) and 9.9 min (160 k-points, 3 steps) on 32 vCPUs.", "VASP, optB86b-vdW single point with band energies (16 atoms, 160 k-points, bands at 72 k-points): 5.0 min on 32 vCPUs (Intel Xeon).", "Together these used 16 vCPU-hours."]}}